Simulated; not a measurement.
{"formula": "Zn4V2O9", "space_group": "P2_1", "property": "band gap under pressure", "method": {"name": "r²SCAN, from cells of slightly less and more volume with the shape and atoms relaxed, at 0 K", "program": "dft", "known_error": "In our tests of r²SCAN on nine mostly stiff crystals without moments, the gap's dE/d ln V was on average 1.0 eV from the measured one and its dE/dP 7 meV per GPa, though a soft crystal's error per GPa can be many times that."}, "notes": ["The remaining notes are on the crystal's structure and ground state.", "In our tests on thirteen oxides of pentavalent V, the gap in r²SCAN was from 13% narrower than the measured one to 30% wider, and more often wider."], "values": {"gap_slope_with_pressure_meV_per_GPa": -25.3, "gap_slope_with_log_volume_eV": 2.75, "least_direct_gap_slope_with_log_volume_eV": 2.84, "hydrostatic_bulk_modulus_GPa": 109}, "structure": {"cell": {"a": 9.668, "b": 8.135, "c": 10.326, "beta": 117.27}, "sites": [["Zn", "2a", 0.0635, 0, 0.2366], ["Zn", "2a", 0.0664, 0.3882, 0.2273], ["Zn", "2a", 0.1936, 0.7517, 0.0823], ["Zn", "2a", 0.2518, 0.0068, 0.7402], ["Zn", "2a", 0.2607, 0.3816, 0.7376], ["Zn", "2a", 0.285, 0.7031, 0.3885], ["Zn", "2a", 0.3976, 0.4536, 0.2069], ["Zn", "2a", 0.4403, 0.0301, 0.2824], ["V", "2a", 0.0425, 0.7037, 0.5565], ["V", "2a", 0.144, 0.1748, 0.0035], ["V", "2a", 0.3598, 0.1894, 0.5202], ["V", "2a", 0.4678, 0.6776, 0.9696], ["O", "2a", 0.0115, 0.1824, 0.0794], ["O", "2a", 0.0581, 0.878, 0.6616], ["O", "2a", 0.0796, 0.5307, 0.6683], ["O", "2a", 0.0716, 0.3144, 0.8707], ["O", "2a", 0.131, 0.1964, 0.6013], ["O", "2a", 0.1377, 0.9768, 0.9455], ["O", "2a", 0.1848, 0.718, 0.5096], ["O", "2a", 0.1863, 0.1892, 0.3658], ["O", "2a", 0.2214, 0.5411, 0.2342], ["O", "2a", 0.2591, 0.8911, 0.2555], ["O", "2a", 0.3205, 0.2277, 0.1486], ["O", "2a", 0.3456, 0.195, 0.8852], ["O", "2a", 0.3461, 0.6294, 0.0454], ["O", "2a", 0.3825, 0.3713, 0.6076], ["O", "2a", 0.3972, 0.0253, 0.6404], ["O", "2a", 0.4154, 0.8555, 0.878], ["O", "2a", 0.4482, 0.5263, 0.8454], ["O", "2a", 0.4987, 0.1765, 0.4597]], "relaxed_in": "r²SCAN", "starting_structure": "a measured one from the Crystallography Open Database"}, "ground_state": {"method": "r²SCAN", "program": "dft", "energy_above_hull_meV_per_atom": 8, "band_gap_eV": 2.72, "magnetic_order": "none"}, "notes_on_the_results": {"notes": ["With 2% less and more volume (steps of 0.02 in ln V), and the shape and atoms relaxed, the pressure changes by +2.21 and −2.14 GPa, which is a bulk modulus of 109 GPa. Each 1% of volume changes a by 0.39%, b by 0.39% and c by 0.36%, and the angles too.", "The r²SCAN gap changes by −55 meV when squeezed and by +55 meV when stretched, so dE/d ln V is 2.75 eV and dE/dP is −25.3 meV per GPa.", "The least direct gap changes by −57 meV when squeezed and by +57 meV when stretched, so its dE/d ln V is 2.84 eV and its dE/dP is −26.1 meV per GPa."]}, "run_times": {"this_property": ["r²SCAN relaxation in a fixed cell, 7 runs (60 atoms, 60 k-points): from 97 s (2 steps) to 3.8 min (6 steps) on 16 vCPUs (AMD EPYC), summing to 19 min.", "r²SCAN single point with band energies, 3 runs (60 atoms, 16 k-points, bands at 43 k-points): 43 to 59 s each on 16 vCPUs (AMD EPYC), summing to 2.6 min.", "Together these used 5.8 vCPU-hours."]}}